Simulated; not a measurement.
{"formula": "CuPdSbS3", "space_group": "P2_12_12_1", "property": "band gap under pressure", "method": {"name": "r²SCAN, from cells of slightly less and more volume with the shape and atoms relaxed, at 0 K", "program": "dft", "known_error": "In our tests of r²SCAN on nine mostly stiff crystals without moments, the gap's dE/d ln V was on average 1.0 eV from the measured one and its dE/dP 7 meV per GPa, though a soft crystal's error per GPa can be many times that."}, "notes": ["The slopes leave out spin–orbit coupling, which can change them.", "The remaining notes are on the crystal's structure and ground state.", "r²SCAN puts Cu's and Ag's filled d levels too high, so such a compound's gap is typically 0.6 to 1.1 eV too narrow, and can close."], "structure": {"cell": {"a": 5.013, "b": 7.557, "c": 12.714}, "sites": [["Cu", "4a", 0.0266, 0.1184, 0.4361], ["Pd", "4a", 0.0059, 0.6303, 0.7508], ["Sb", "4a", 0.0417, 0.1241, 0.1278], ["S", "4a", 0.2203, 0.1284, 0.9134], ["S", "4a", 0.2284, 0.6295, 0.9161], ["S", "4a", 0.2491, 0.379, 0.7054]], "relaxed_in": "r²SCAN", "starting_structure": "a calculated one from the Open Quantum Materials Database"}, "values": {"gap_slope_with_pressure_meV_per_GPa": -24.4, "gap_slope_with_log_volume_eV": 1.28, "least_direct_gap_slope_with_log_volume_eV": 1.24, "hydrostatic_bulk_modulus_GPa": 52.5}, "ground_state": {"method": "r²SCAN", "program": "dft", "energy_above_hull_meV_per_atom": 0, "band_gap_eV": 0.7, "band_gap_with_spin_orbit_eV": 0.67, "magnetic_order": "none"}, "notes_on_the_results": {"notes": ["With 2% less and more volume (steps of 0.02 in ln V), and the shape and atoms relaxed, the pressure changes by +1.11 and −0.98 GPa, which is a bulk modulus of 52.5 GPa. Each 1% of volume changes a by 0.65%, b by 0.16% and c by 0.18%.", "The r²SCAN gap changes by −27 meV when squeezed and by +24 meV when stretched, so dE/d ln V is 1.28 eV and dE/dP is −24.4 meV per GPa.", "The least direct gap changes by −25 meV when squeezed and by +24 meV when stretched, so its dE/d ln V is 1.24 eV and its dE/dP is −23.6 meV per GPa."]}, "run_times": {"this_property": ["r²SCAN relaxation in a fixed cell, 6 runs (24 atoms, 96 k-points): from 26 s (1 step) to 64 s (4 steps) on 16 vCPUs, summing to 4.3 min.", "r²SCAN single point with band energies, 3 runs (24 atoms, 48 k-points, bands at 29 k-points): 28 to 37 s each on 16 vCPUs (Intel Xeon), summing to 95 s.", "Together these used 95 vCPU-minutes."]}}